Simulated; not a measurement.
{"formula": "KNaPb2F6", "space_group": "P2_1/c", "property": "electric field gradients and quadrupole couplings", "method": {"name": "r²SCAN", "program": "dft", "known_error": "In our tests on 74 crystals, 83 quadrupole couplings of various elements lay typically 10% from the measured ones, and within 25% four times in five, though small ones can be far off."}, "notes": ["The gradients are for atoms at rest. Vzz is the tensor's principal value of largest size. A coupling is the size of eQVzz/h, for the isotope's tabulated quadrupole moment Q (Stone, IAEA, INDC(NDS)-0833, 2021). A site's number counts its element's sites in the structure's order.", "Spin–orbit coupling is left out, which can move the gradients at and beside Pb. In our tests it moved some heavy elements' by next to nothing, and Bi's in Bi₂Se₃ by over half.", "We haven't compared a gradient at Pb with measurement, so the known error doesn't cover it.", "The remaining notes are on the crystal's structure and ground state.", "Without spin–orbit coupling, the gap in r²SCAN of a halide of Tl or Pb is typically about 10% too narrow.", "With spin–orbit coupling a gap in r²SCAN is usually too narrow, so it needn't be nearer the real one than the gap without."], "caution": "Some of these results are doubtful; see the notes after them.", "structure": {"cell": {"a": 6.038, "b": 6.722, "c": 10.419, "beta": 124.82}, "sites": [["K", "2a", 0, 0, 0], ["Na", "2d", 0.5, 0, 0.5], ["Pb", "4e", 0.2164, 0.0514, 0.7259], ["F", "4e", 0.138, 0.1434, 0.4815], ["F", "4e", 0.1774, 0.7452, 0.375], ["F", "4e", 0.4264, 0.1136, 0.2732]], "relaxed_in": "r²SCAN", "starting_structure": "a calculated one from the Alexandria database"}, "values": {"sites": {"K": {"Vzz_1e21_V_per_m2": -3.59, "asymmetry": 0.15, "isotope": "39K", "quadrupole_coupling_size_MHz": 5.24, "highest_NQR_line_MHz": 2.63}, "Na": {"Vzz_1e21_V_per_m2": -0.84, "asymmetry": 0.65, "Vzz_axis": "at 36° to its shortest bond (to F)", "isotope": "23Na", "quadrupole_coupling_size_MHz": 2.11, "highest_NQR_line_MHz": 1.13}, "Pb": {"Vzz_1e21_V_per_m2": -6.74, "asymmetry": 0.47}, "F1": {"Vzz_1e21_V_per_m2": 4.08, "asymmetry": 0.84}, "F2": {"Vzz_1e21_V_per_m2": 3.34, "asymmetry": 0.19}, "F3": {"Vzz_1e21_V_per_m2": 4.18, "asymmetry": 0.34}}}, "ground_state": {"method": "r²SCAN", "program": "dft", "energy_above_hull_meV_per_atom": 29, "magnetic_order": "none"}, "notes_on_the_results": {"notes": ["Where the asymmetry is near 1, Vzz's sign and axis say little."]}, "run_times": {"this_property": ["r²SCAN single point with electric field gradients (20 atoms, 120 k-points): 13 s on 16 vCPUs (Intel Xeon)."]}}